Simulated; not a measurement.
{"formula": "Hf3TaMn3Fe5", "space_group": "P3m1", "property": "relaxed structure and formation energy", "method": {"name": "r²SCAN", "program": "dft", "known_error": "On magnetic metals in our tests, it missed measured formation enthalpies by 0.08 eV per atom and volumes by 2% on average. Its competing phases and elements may have used any of our builds. Put on one zero, their energies agreed within 0.13 meV per atom in nine of ten, but about one magnetic run in fifty ended in another state."}, "notes": ["A learned potential took the relaxation's first steps, and DFT finished it. No distortion of lower symmetry was looked for, except any that an order of spins or orbitals brings, so the crystal may be unstable against one.", "The values with spin–orbit coupling rest on a further run, with no atom moved and the spins started along c. All the others leave it out.", "The hull is built from a list of measured and predicted phases of these elements, in the same method. Most of those were relaxed by a learned potential and then loosely by DFT, which in a few left the potential's cell as it was.", "In our tests the cohesive energies of 22 transition metals missed by 0.4 eV per atom on average, and a compound carries its elements' errors in proportion.", "The states at the Fermi level are averaged over about 0.1 eV.", "A label such as Hf1 counts that element's sites, in the structure's order.", "Our list of phases has no other structure of this formula, so none was compared.", "r²SCAN puts the magnetic metals Cr, Fe and Co too low in energy beside many of their compounds, so one that has been made can seem unstable, most of all where that element is among its competing phases. In our tests, the formation energies of CoSb, Co₂P, Zr₂Co, HfCo₂, FeGe, FeSi and Cr₃Si lay about 0.1 to 0.2 eV per atom above measured ones, but those of Pt's alloys with Cr or Fe (CrPt₃, FePt, FePt₃ and Fe₃Pt) lay about as far below.", "The magnetic orders were compared without spin–orbit coupling, which is strong on Ta, and can change which is lowest.", "r²SCAN can give a metal moments that are too large, or that the real one lacks, and can choose the wrong order."], "values": {"formation_energy_eV_per_atom": -0.144, "energy_above_hull_meV_per_atom": 61, "cohesive_energy_eV_per_atom": 5.15, "band_gap_eV": 0.0, "states_at_fermi_level_per_eV_per_atom": 0.5, "unenhanced_sommerfeld_coefficient_mJ_per_K2_per_mol_of_atoms": 1.18, "density_g_per_cm3": 11.14, "volume_Å3_per_atom": 14.41, "magnetic_order": "ferrimagnetic", "kind_of_order_is_decided_in_this_method": true, "net_moment_μB_per_formula_unit": 14.44, "formation_energy_with_spin_orbit_eV_per_atom": -0.149, "band_gap_with_spin_orbit_eV": 0.0, "states_at_fermi_level_with_spin_orbit_per_eV_per_atom": 0.51, "dimensions_of_bonding": 3, "is_polar": true, "nearest_neighbours_Å": {"Fe–Fe": 2.44, "Mn–Fe": 2.46, "Hf–Mn": 2.84, "Ta–Fe": 2.88, "Hf–Fe": 2.91}, "neighbours": {"Hf1": "3 Mn at 2.84 Å, 9 Fe (3 at 2.91 and 6 at 2.92 Å), 3 Ta at 3.04 Å and 1 Hf at 3.05 Å", "Hf2": "3 Mn at 2.92 Å, 9 Fe (3 at 2.92 and 6 at 2.93 Å) and 4 Hf at 3.05 Å", "Hf3": "6 Fe (3 at 2.92 and 3 at 2.93 Å), 6 Mn at 2.92 Å, 1 Ta at 2.98 Å and 3 Hf at 3.05 Å", "Ta": "6 Fe (3 at 2.88 and 3 at 2.93 Å), 6 Mn at 2.89 Å and 4 Hf (1 at 2.98 and 3 at 3.04 Å)", "Mn": "2 Fe at 2.46 and 2.51 Å, 4 Mn (2 at 2.49 and 2 at 2.50 Å), 4 Hf (1 at 2.84 and 3 at 2.92 Å) and 2 Ta at 2.89 Å [icosahedron]", "Fe1": "3 Fe at 2.48 Å, 3 Mn at 2.51 Å and 6 Hf (3 at 2.92 and 3 at 2.93 Å) [icosahedron]", "Fe2": "3 Fe at 2.44 Å, 3 Mn at 2.46 Å, 3 Hf at 2.91 Å and 3 Ta at 2.93 Å [icosahedron]", "Fe3": "6 Fe at 2.44 to 2.51 Å, 1 Ta at 2.88 Å and 5 Hf (3 at 2.92 and 2 at 2.93 Å) [icosahedron]"}, "lowest_mixture_of_other_formulas": [{"formula": "HfFe2", "space_group": "Fd-3m", "share_of_atoms": 0.625, "formation_energy_eV_per_atom": -0.256, "structure_is_from": "the Materials Project"}, {"formula": "TaMn", "space_group": "Pm-3m", "share_of_atoms": 0.167, "formation_energy_eV_per_atom": -0.131, "structure_is_by_analogy": true}, {"formula": "HfMn2", "space_group": "P6_3/mmc", "share_of_atoms": 0.125, "formation_energy_eV_per_atom": -0.192, "structure_is_from": "the Materials Project"}, {"formula": "Mn", "share_of_atoms": 0.083}], "energy_above_that_mixture_meV_per_atom": 61}, "structure": {"cell": {"a": 4.986, "c": 8.03}, "sites": [["Hf", "1a", 0, 0, 0], ["Hf", "1a", 0, 0, 0.3796], ["Hf", "1b", "1/3", "2/3", 0.5056], ["Ta", "1b", "1/3", "2/3", 0.8771], ["Mn", "3d", 0.8329, 0.1671, 0.6952], ["Fe", "1c", "2/3", "1/3", 0.4392], ["Fe", "1c", "2/3", "1/3", 0.9439], ["Fe", "3d", 0.4986, 0.5014, 0.1888]], "relaxed_in": "r²SCAN", "before_relaxation": {"source": "a calculated one, made by putting other elements into a structure from the Materials Project or the Crystallography Open Database and relaxing it with the learned potential PET-OMat", "space_group": "P3m1", "cell": {"a": 4.837, "c": 8.048}, "sites": [["Hf", "1a", 0, 0, 0], ["Hf", "1a", 0, 0, 0.3694], ["Hf", "1b", "1/3", "2/3", 0.4997], ["Ta", "1b", "1/3", "2/3", 0.8713], ["Mn", "3d", 0.8379, 0.1621, 0.689], ["Fe", "1c", "2/3", "1/3", 0.438], ["Fe", "1c", "2/3", "1/3", 0.9334], ["Fe", "3d", 0.498, 0.502, 0.1829]]}}, "notes_on_the_results": {"notes": ["The formation energy is relative to hcp Hf, bcc Ta, antiferromagnetic δ-Mn (lower in r²SCAN than its usual form) and ferromagnetic bcc Fe."]}, "run_times": {"relaxation_and_ground_state": ["The learned potential PET-OMat, first guess at the structure, which DFT may not use (12 atoms): 22 s on 4 vCPUs (Intel Xeon).", "r²SCAN single point, 3 runs (12 atoms, spin-polarised): from 42 s (75 k-points) to 82 s (240 k-points, light settings) on 4 vCPUs, summing to 2.8 min.", "r²SCAN single point, 2 runs (spin-polarised, light settings): 51 s (12 atoms, 240 k-points) and 4.8 min (24 atoms, 120 k-points) on one H100 GPU.", "r²SCAN single point, 3 runs (spin-polarised, light settings): from 4.4 min to 20 min (both of those: 24 atoms, 144 k-points) on 16 vCPUs, summing to 30 min.", "r²SCAN relaxation, 4 runs (spin-polarised): from 78 s (12 atoms, 288 k-points, 6 steps) to 8.8 min (12 atoms, 288 k-points, 7 steps) on 4 vCPUs, summing to 16 min.", "r²SCAN relaxation (24 atoms, 135 k-points, spin-polarised, 7 steps): 2.0 min on 16 vCPUs (AMD EPYC).", "r²SCAN single point, 17 runs (light settings): from 18 s (12 atoms, 240 k-points, spin-polarised) to 2.0 min (24 atoms, 144 k-points, spin-polarised) on 4 vCPUs, summing to 16 min.", "r²SCAN single point, 6 runs (spin-polarised): from 20 s to 36 s (both of those: 24 atoms, 144 k-points, light settings) on 16 vCPUs (AMD EPYC), summing to 2.8 min.", "r²SCAN single point (12 atoms, 600 k-points, spin-polarised): 6 s on one H100 GPU.", "r²SCAN single point, with its SCF unconverged (12 atoms, 240 k-points, spin-polarised, light settings): 7.9 min on 4 vCPUs (AMD EPYC).", "r²SCAN single point with band energies (12 atoms, 600 k-points, bands at 173 k-points, spin-polarised): 57 s on 16 vCPUs (AMD EPYC).", "r²SCAN single point with density of states (12 atoms, 144 k-points, 1,152-point k-mesh for the density of states, spin-polarised): 69 s on 4 vCPUs (Intel Xeon 6975P-C).", "r²SCAN+SOC single point with density of states (12 atoms, 144 k-points, 1,152-point k-mesh for the density of states): 6.2 min on 16 vCPUs (AMD EPYC).", "Together these used 14 vCPU-hours and 5.7 min of an H100."]}}